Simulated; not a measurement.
{"material": "amorphous La₅₃Zr₄₇ oxynitride with 25% N", "family": "amorphous high-κ oxides", "design": {"base": "La", "second": "Zr", "second_percent": 47, "third": null, "third_percent": 0, "fourth": null, "fourth_percent": 0, "nitrogen": 25}, "nominal_atomic_percent": {"La": 20.85, "N": 15.17, "O": 45.5, "Zr": 18.49}, "method": "One cell of this glass, which learned potentials quenched from the melt and DFT then relaxed. One cell's values scatter about the glass's. Springs kept the hot anions from pairing. So fast a quench leaves more disorder than a real glass has, and the composition may really crystallise or unmix. VASP then calculated the cells in r²SCAN+rVV10 at one k-point, without spin. A cell counts as relaxed if no force is over 0.15 eV/Å. A learned potential proposes how the ions follow a strain or a field, and directions in which it slides are pinned. That can leave one cell's modulus a fifth too high. The moduli are Voigt's averages, an upper bound. Neighbours are counted within 1.32 times the cation's usual distance to its three nearest anions, and their means are over the cations. The mean bond length averages each kind of bond's median. The formation energy is from the elements' crystals and molecules, whose runs had their own cutoff and k-meshes, with no correction. The electrons' responses are plain r²SCAN's. The spectrum is of independent electrons on a finer mesh, with the empty bands raised by HSE06's shift. Tauc's line is fitted where α is 30,000 to 200,000 per cm, and no gap is given where it ends well below the cells' lowest transitions. The index is at 633 nm, from ε∞ in a finite field, with that spectrum's dispersion.", "check_against_measurements": {"summary": "Against measurements on dense films and bulk glasses of oxides and oxynitrides, this method's mean error, and its root-mean-square error in a change, were: density 1% low and 5% (45 cases); Young's modulus 18% low and 21% (29 cases); index 1% high and 3% (34 cases); dielectric constant κ 3% low and 37% (76 cases); Tauc gap 13% low and 23% (31 cases, and 1 with no value). Over amorphous materials of all sorts, they were 1% high and 2% for 50 bond lengths, and 1% high and 13% for 53 coordination numbers. No formation energy or thermal conductivity was compared.", "properties": {"density": {"bar": "met", "least_change_taken_as_resolved": "12%"}, "Young's modulus": {"bar": "missed, with an error in a change of 21% (23% among films), against a bar of 11% and 64% for predicting no change", "least_change_taken_as_resolved": "26%"}, "refractive index": {"bar": "missed, with an error in a change of 4.1% among films, against a bar of 3.5% and 19% for predicting no change", "least_change_taken_as_resolved": "7%"}, "dielectric constant κ": {"bar": "missed, with an error in a change of 37% (45% among films), against a bar of 15% and 90% for predicting no change", "least_change_taken_as_resolved": "57%"}, "Tauc gap": {"bar": "missed, with an error in a change of 23%, against a bar of 9% and 39% for predicting no change", "least_change_taken_as_resolved": "26%"}, "mean bond length": {"bar": "missed, with an error in a change of 2.7% among films, against a bar of 2% and 22% for predicting no change", "least_change_taken_as_resolved": "4%"}, "mean coordination number": {"bar": "missed, with an error in a change of 13% (15% among films), against a bar of 10% and 69% for predicting no change", "least_change_taken_as_resolved": "17%"}}}, "known_limit": "In the comparison with measurements, five of nine films with much La or Zr had a calculated κ of 1.6 to 1.8 times the measured one, though two of LaLuO₃ had a third too little. So a rise in κ that comes from adding either may not be real.", "atoms_in_the_cell": {"La": 21, "N": 15, "O": 45, "Zr": 18}, "density_g_per_cm3": 5.973, "youngs_modulus_gpa": 97.168, "mean_coordination": 6.154, "mean_bond_length_angstrom": 2.341, "formation_energy_ev_per_atom": -3.167, "static_dielectric_constant": 26.394, "refractive_index": 2.306, "tauc_gap_ev": 3.424, "bulk_modulus_gpa": 93.371, "shear_modulus_gpa": 36.624, "electronic_dielectric_constant": 5.036, "hse06_gap_between_levels_at_gamma_ev": 3.334, "failures": [], "structure_from_the_learned_potential": {"cubic_cell_side_angstrom": 11.553, "positions_angstrom": {"La": [[1.869, 3.424, 4.084], [1.346, 3.322, 8.24], [0.65, 6.402, 2.359], [9.691, 2.758, 2.315], [3.199, 6.403, 6.119], [3.176, 5.634, 10.3], [3.509, 0.938, 10.388], [5.281, 9.414, 8.788], [9.258, 2.677, 9.017], [10.543, 5.454, 10.87], [4.124, 5.887, 2.226], [7.329, 11.384, 11.484], [7.355, 0.376, 4.87], [7.814, 5.957, 2.216], [4.532, 1.19, 2.486], [11.471, 0.94, 5.499], [1.405, 8.806, 11.002], [9.59, 9.94, 7.878], [10.04, 10.255, 2.543], [1.014, 9.183, 5.14], [9.34, 3.863, 5.738]], "N": [[2.362, 5.639, 3.894], [7.676, 7.486, 4.152], [5.407, 8.038, 1.98], [5.486, 5.456, 5.96], [3.152, 8.66, 4.262], [2.752, 10.942, 6.203], [6.76, 5.975, 8.843], [10.388, 7.825, 6.637], [3.256, 11.016, 1.276], [9.368, 10.349, 0.078], [5.38, 5.228, 0.05], [4.448, 2.352, 4.7], [6.989, 3.047, 6.739], [5.501, 0.084, 6.623], [2.283, 2.193, 2.062]], "O": [[6.827, 3.039, 9.552], [1.194, 1.092, 11.361], [8.317, 6.018, 6.253], [11.287, 4.25, 1.352], [0.727, 11.066, 3.63], [4.778, 8.288, 6.678], [9.804, 7.924, 9.383], [7.567, 11.043, 2.487], [10.009, 5.248, 8.501], [2.212, 5.054, 0.84], [2.685, 3.233, 10.384], [9.772, 5.457, 3.777], [8.234, 6.424, 11.391], [2.169, 1.006, 8.417], [11.522, 10.615, 6.851], [10.98, 2.872, 4.269], [2.421, 7.847, 1.347], [1.881, 2.38, 6.13], [10.957, 8.18, 3.65], [7.881, 2.743, 4.096], [6.516, 9.479, 5.071], [1.059, 5.424, 6.93], [8.181, 3.863, 0.847], [7.09, 8.872, 10.529], [9.176, 1.316, 10.818], [4.49, 7.618, 10.062], [6.01, 4.726, 3.045], [10.91, 7.494, 0.48], [1.634, 8.325, 7.48], [10.684, 2.518, 7.214], [5.741, 0.052, 9.669], [3.706, 4.992, 8.121], [0.04, 10.535, 9.523], [0.932, 6.549, 9.836], [9.485, 11.314, 4.789], [0.381, 10.249, 0.845], [4.56, 2.36, 8.062], [7.574, 8.424, 7.461], [3.033, 10.163, 9.534], [4.987, 10.605, 3.441], [8.398, 8.401, 1.793], [8.342, 0.524, 8.05], [11.432, 3.357, 10.216], [5.665, 1.799, 0.533], [10.769, 0.882, 1.629]], "Zr": [[0.213, 6.915, 7.884], [8.591, 6.699, 8.161], [6.804, 9.104, 3.011], [1.346, 3.187, 0.404], [6.39, 1.276, 8.017], [6.591, 7.399, 5.922], [3.689, 1.329, 6.466], [3.693, 9.208, 2.316], [6.289, 6.854, 10.658], [9.092, 8.385, 11.376], [10.838, 0.121, 11.116], [4.425, 9.905, 5.38], [1.709, 10.631, 8.036], [6.022, 3.695, 4.838], [6.476, 3.524, 11.459], [9.584, 7.183, 4.821], [1.43, 0.261, 1.807], [5.69, 4.419, 7.856]]}}, "structure_relaxed_by_dft": {"cubic_cell_side_angstrom": 11.513, "positions_angstrom": {"La": [[1.855, 3.418, 4.034], [1.351, 3.356, 8.197], [0.629, 6.388, 2.354], [9.637, 2.735, 2.321], [3.161, 6.401, 6.077], [3.157, 5.623, 10.267], [3.522, 0.944, 10.344], [5.276, 9.371, 8.783], [9.235, 2.681, 8.963], [10.469, 5.394, 10.867], [4.101, 5.832, 2.23], [7.312, 11.329, 11.46], [7.356, 0.375, 4.9], [7.777, 5.945, 2.202], [4.551, 1.162, 2.477], [11.465, 0.948, 5.485], [1.503, 8.798, 10.984], [9.527, 9.919, 7.855], [10.021, 10.222, 2.545], [0.984, 9.161, 5.134], [9.315, 3.864, 5.723]], "N": [[2.352, 5.627, 3.892], [7.655, 7.456, 4.136], [5.404, 7.974, 1.991], [5.452, 5.441, 5.897], [3.122, 8.635, 4.289], [2.706, 10.934, 6.166], [6.63, 6.031, 8.774], [10.358, 7.834, 6.608], [3.263, 10.906, 1.259], [9.363, 10.299, 0.068], [5.343, 5.206, 0.041], [4.446, 2.322, 4.671], [6.963, 3.047, 6.695], [5.453, 0.073, 6.609], [2.318, 2.154, 2.034]], "O": [[6.807, 3.06, 9.503], [1.231, 1.05, 11.305], [8.287, 6.019, 6.258], [11.273, 4.213, 1.374], [0.733, 11.029, 3.606], [4.751, 8.264, 6.682], [9.819, 7.855, 9.349], [7.537, 11.022, 2.475], [9.87, 5.16, 8.508], [2.224, 5.003, 0.853], [2.682, 3.226, 10.342], [9.716, 5.437, 3.739], [8.187, 6.401, 11.289], [2.159, 1.03, 8.356], [11.46, 10.604, 6.843], [10.936, 2.872, 4.258], [2.428, 7.779, 1.371], [1.895, 2.434, 6.095], [10.915, 8.154, 3.631], [7.865, 2.72, 4.072], [6.497, 9.435, 5.079], [1.002, 5.468, 6.935], [8.236, 3.876, 0.762], [7.08, 8.865, 10.493], [9.123, 1.261, 10.717], [4.411, 7.648, 10.136], [5.995, 4.603, 2.943], [10.84, 7.426, 0.524], [1.62, 8.339, 7.502], [10.663, 2.52, 7.174], [5.758, 0.046, 9.619], [3.645, 4.969, 8.071], [0.057, 10.48, 9.492], [0.925, 6.517, 9.845], [9.479, 11.269, 4.741], [0.393, 10.195, 0.829], [4.544, 2.357, 8.046], [7.56, 8.428, 7.463], [3.033, 10.166, 9.507], [4.983, 10.551, 3.453], [8.356, 8.373, 1.778], [8.301, 0.519, 7.865], [11.389, 3.297, 10.2], [5.665, 1.784, 0.513], [10.756, 0.896, 1.59]], "Zr": [[0.195, 6.962, 7.917], [8.516, 6.666, 8.185], [6.787, 9.078, 3.004], [1.351, 3.156, 0.397], [6.369, 1.268, 7.983], [6.568, 7.392, 5.934], [3.653, 1.326, 6.454], [3.687, 9.135, 2.343], [6.224, 6.85, 10.642], [9.08, 8.347, 11.329], [10.812, 0.125, 11.063], [4.398, 9.882, 5.387], [1.684, 10.609, 8.022], [6.002, 3.667, 4.795], [6.477, 3.519, 11.418], [9.556, 7.159, 4.809], [1.455, 0.226, 1.79], [5.64, 4.414, 7.806]]}}, "run_times": ["melt and quench on the learned potential PET-MAD-S 1.6 (with VASP's single points, to correct its pressure), 6 runs (99 to 102 atoms): 6,893 to 10,833 s each on 4 vCPUs (AMD EPYC, Intel Xeon).", "r²SCAN+rVV10 relaxation in VASP, 6 runs (99 to 102 atoms): 535 to 3,373 s each on 16 vCPUs (AMD EPYC, Intel Xeon).", "r²SCAN response to a field in VASP, 4 runs (99 to 102 atoms): 2,706 to 5,158 s each on 16 vCPUs (AMD EPYC, Intel Xeon).", "r²SCAN+rVV10 force constants in VASP, 4 runs (99 to 102 atoms): 1,245 to 1,795 s each on 16 vCPUs (AMD EPYC, Intel Xeon).", "r²SCAN+rVV10 elastic constants in VASP, 6 runs (99 to 102 atoms): 2,046 to 5,085 s each on 16 vCPUs (AMD EPYC, Intel Xeon).", "HSE06 levels in VASP, 4 runs (99 to 102 atoms): 488 to 1,560 s each on 16 vCPUs (AMD EPYC, Intel Xeon).", "r²SCAN optical spectrum in VASP, 4 runs (99 to 102 atoms): 1,593 to 1,848 s each on 16 vCPUs (AMD EPYC)."]}